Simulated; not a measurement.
{"material": "amorphous In₈₇Sn₁₃ oxide", "family": "amorphous oxide semiconductors", "design": {"base": "In", "second": "Sn", "second_percent": 13, "third": null, "third_percent": 0, "fourth": null, "fourth_percent": 0}, "nominal_atomic_percent": {"In": 33.92, "O": 61.01, "Sn": 5.07}, "method": "One cell of this glass, which learned potentials quenched from the melt and DFT then relaxed. One cell's values scatter about the glass's. Springs kept the hot anions from pairing. So fast a quench leaves more disorder than a real glass has, and the composition may really crystallise or unmix. VASP then calculated the cells in r²SCAN+rVV10 at one k-point, without spin. A cell counts as relaxed if no force is over 0.15 eV/Å. A learned potential proposes how the ions follow a strain or a field, and directions in which it slides are pinned. That can leave one cell's modulus a fifth too high. The moduli are Voigt's averages, an upper bound. Neighbours are counted within 1.32 times the cation's usual distance to its three nearest anions, and their means are over the cations. The mean bond length averages each kind of bond's median. The formation energy is from the elements' crystals and molecules, whose runs had their own cutoff and k-meshes, with no correction. The electrons' responses are plain r²SCAN's. ε∞ is from our DFT code, by perturbation theory on a 3×3×3 mesh, with the cells as VASP had relaxed them. The ions' part of κ is VASP's, with Born charges from a finite field at one k-point. The spectrum is VASP's, of independent electrons on a 3×3×3 mesh, with the empty bands raised by HSE06's shift. Tauc's line is fitted where α is 30,000 to 200,000 per cm, and no gap is given where it ends well below the cells' lowest transitions. The index is at 633 nm, from our DFT code's ε∞, with that spectrum's dispersion.", "check_against_measurements": {"summary": "Against measurements on dense films and bulk glasses of oxides and oxynitrides, this method's mean error, and its root-mean-square error in a change, were: density 1% low and 5% (45 cases); Young's modulus 18% low and 21% (29 cases); index 1% high and 3% (34 cases); dielectric constant κ 3% low and 37% (76 cases); Tauc gap 13% low and 23% (31 cases, and 1 with no value). Over amorphous materials of all sorts, they were 1% high and 2% for 50 bond lengths, and 1% high and 13% for 53 coordination numbers. No formation energy or thermal conductivity was compared. Those cases had ε∞ from VASP's finite field at one k-point, so the index and κ with our DFT code's ε∞ haven't been compared with measurements.", "properties": {"density": {"bar": "met", "least_change_taken_as_resolved": "12%"}, "Young's modulus": {"bar": "missed, with an error in a change of 21% (23% among films), against a bar of 11% and 64% for predicting no change", "least_change_taken_as_resolved": "26%"}, "refractive index": {"bar": "missed, with an error in a change of 4.1% among films, against a bar of 3.5% and 19% for predicting no change", "least_change_taken_as_resolved": "7%"}, "dielectric constant κ": {"bar": "missed, with an error in a change of 37% (45% among films), against a bar of 15% and 90% for predicting no change", "least_change_taken_as_resolved": "57%"}, "mean bond length": {"bar": "missed, with an error in a change of 2.7% among films, against a bar of 2% and 22% for predicting no change", "least_change_taken_as_resolved": "4%"}, "mean coordination number": {"bar": "missed, with an error in a change of 13% (15% among films), against a bar of 10% and 69% for predicting no change", "least_change_taken_as_resolved": "17%"}}}, "atoms_in_the_cell": {"In": 34, "O": 61, "Sn": 5}, "density_g_per_cm3": 6.802, "youngs_modulus_gpa": 103.148, "mean_coordination": 5.667, "mean_bond_length_angstrom": 2.146, "formation_energy_ev_per_atom": -1.766, "static_dielectric_constant": 17.858, "refractive_index": 2.231, "bulk_modulus_gpa": 111.753, "shear_modulus_gpa": 38.312, "electronic_dielectric_constant": 4.559, "hse06_gap_between_levels_at_gamma_ev": 1.972, "failures": [], "structure_from_the_learned_potential": {"cubic_cell_side_angstrom": 11.034, "positions_angstrom": {"In": [[2.006, 8.348, 7.923], [7.175, 8.123, 5.611], [5.301, 10.326, 3.222], [0.088, 7.105, 10.813], [4.097, 3.854, 3.498], [9.842, 4.323, 1.196], [3.665, 1.872, 9.64], [0.056, 3.229, 4.267], [1.015, 10.581, 10.17], [3.874, 7.643, 5.433], [2.52, 3.168, 6.426], [2.542, 0.415, 4.484], [6.361, 10.789, 10.063], [1.226, 1.547, 1.435], [9.154, 10.475, 1.686], [9.28, 1.263, 10.035], [9.801, 7.609, 3.27], [3.845, 8.875, 10.684], [9.595, 8.836, 8.35], [5.528, 5.163, 0.034], [2.703, 4.654, 0.593], [6.41, 2.318, 0.986], [0.456, 3.574, 9.415], [0.317, 5.874, 6.779], [0.293, 0.621, 7.221], [1.445, 6.161, 3.717], [7.494, 5.135, 3.193], [3.523, 5.547, 8.182], [1.682, 9.012, 2.179], [10.014, 10.406, 4.693], [8.215, 4.742, 9.289], [4.724, 7.205, 2.526], [5.998, 5.021, 5.959], [6.093, 7.935, 8.545]], "O": [[11.019, 7.019, 4.977], [0.278, 1.408, 9.125], [0.173, 7.235, 8.458], [2.294, 4.617, 2.623], [1.721, 4.328, 7.99], [0.878, 10.859, 5.406], [8.709, 8.861, 4.527], [5.14, 1.167, 10.902], [0.529, 7.163, 1.984], [1.6, 8.723, 0.038], [9.141, 5.943, 10.932], [2.626, 2.495, 4.429], [7.401, 6.181, 4.934], [3.926, 6.469, 0.718], [10.787, 9.61, 2.864], [1.192, 4.617, 5.26], [7.704, 1.685, 5.774], [2.992, 10.887, 10.169], [10.871, 2.385, 6.191], [10.711, 0.367, 0.506], [4.751, 3.694, 1.514], [2.386, 6.703, 6.666], [9.466, 5.611, 2.748], [3.227, 9.404, 6.536], [4.234, 9.198, 1.729], [10.004, 4.549, 7.903], [2.239, 0.081, 2.457], [6.27, 1.031, 2.79], [6.317, 8.747, 10.706], [7.95, 3.283, 2.144], [6.429, 9.968, 6.469], [3.942, 4.253, 9.833], [9.492, 10.549, 6.747], [4.493, 5.839, 4.203], [7.972, 7.846, 7.587], [6.173, 3.621, 4.213], [2.05, 2.636, 10.919], [8.695, 1.919, 8.144], [2.733, 7.856, 3.623], [4.486, 0.219, 4.982], [5.863, 0.988, 8.091], [8.219, 10.521, 9.044], [3.455, 7.426, 9.161], [9.542, 8.524, 10.464], [3.048, 1.339, 7.546], [5.33, 6.946, 6.849], [9.016, 3.61, 4.649], [11.011, 2.902, 2.282], [6.777, 6.359, 9.774], [4.926, 9.661, 8.808], [9.676, 3.282, 10.446], [8.332, 8.566, 1.887], [4.263, 4.225, 6.739], [9.11, 0.751, 3.393], [6.595, 6.332, 1.631], [6.897, 3.706, 10.526], [7.401, 4.328, 7.353], [0.557, 9.823, 8.305], [5.516, 8.469, 4.15], [0.759, 5.11, 10.913], [7.869, 0.648, 0.44]], "Sn": [[8.942, 3.238, 6.655], [4.578, 10.825, 7.058], [7.663, 2.113, 3.836], [7.832, 7.505, 0.274], [7.661, 0.356, 7.266]]}}, "structure_relaxed_by_dft": {"cubic_cell_side_angstrom": 11.014, "positions_angstrom": {"In": [[2.013, 8.334, 7.917], [7.152, 8.103, 5.606], [5.309, 10.3, 3.219], [0.088, 7.094, 10.785], [4.081, 3.84, 3.499], [9.831, 4.325, 1.191], [3.661, 1.868, 9.616], [0.05, 3.208, 4.25], [1.009, 10.56, 10.164], [3.861, 7.623, 5.418], [2.477, 3.157, 6.398], [2.543, 0.394, 4.474], [6.345, 10.767, 10.054], [1.241, 1.552, 1.44], [9.136, 10.466, 1.692], [9.267, 1.263, 10.028], [9.768, 7.6, 3.271], [3.841, 8.858, 10.674], [9.583, 8.825, 8.328], [5.521, 5.151, 0.034], [2.695, 4.65, 0.591], [6.404, 2.311, 0.988], [0.46, 3.562, 9.401], [0.313, 5.873, 6.766], [0.344, 0.616, 7.212], [1.424, 6.152, 3.705], [7.48, 5.126, 3.183], [3.522, 5.523, 8.161], [1.668, 8.993, 2.175], [9.988, 10.39, 4.699], [8.202, 4.726, 9.267], [4.715, 7.189, 2.518], [5.982, 4.991, 5.944], [6.064, 7.909, 8.528]], "O": [[10.984, 7.035, 4.982], [0.275, 1.402, 9.114], [0.171, 7.219, 8.454], [2.297, 4.616, 2.617], [1.718, 4.322, 7.976], [0.88, 10.822, 5.392], [8.666, 8.864, 4.514], [5.122, 1.167, 10.891], [0.516, 7.147, 1.971], [1.607, 8.698, 0.03], [9.125, 5.94, 10.911], [2.587, 2.475, 4.397], [7.385, 6.167, 4.924], [3.915, 6.466, 0.708], [10.762, 9.594, 2.865], [1.172, 4.616, 5.24], [7.716, 1.674, 5.765], [2.99, 10.864, 10.138], [10.877, 2.381, 6.188], [10.696, 0.372, 0.524], [4.75, 3.686, 1.519], [2.379, 6.688, 6.654], [9.462, 5.594, 2.761], [3.223, 9.387, 6.513], [4.232, 9.187, 1.734], [9.989, 4.552, 7.885], [2.234, 0.069, 2.446], [6.283, 1.016, 2.788], [6.281, 8.732, 10.707], [7.947, 3.279, 2.136], [6.418, 9.964, 6.447], [3.945, 4.235, 9.809], [9.489, 10.534, 6.755], [4.486, 5.821, 4.194], [7.953, 7.833, 7.582], [6.157, 3.598, 4.209], [2.05, 2.634, 10.894], [8.667, 1.93, 8.146], [2.718, 7.843, 3.618], [4.491, 0.23, 4.965], [5.841, 1.016, 8.07], [8.198, 10.498, 9.035], [3.483, 7.412, 9.132], [9.527, 8.528, 10.444], [2.999, 1.319, 7.516], [5.316, 6.914, 6.832], [9.004, 3.613, 4.649], [10.996, 2.903, 2.265], [6.764, 6.346, 9.752], [4.921, 9.652, 8.779], [9.657, 3.28, 10.427], [8.308, 8.554, 1.882], [4.236, 4.192, 6.705], [9.118, 0.773, 3.394], [6.584, 6.321, 1.624], [6.885, 3.691, 10.499], [7.386, 4.315, 7.334], [0.567, 9.801, 8.294], [5.507, 8.452, 4.146], [0.759, 5.103, 10.889], [7.851, 0.644, 0.445]], "Sn": [[8.941, 3.234, 6.648], [4.568, 10.813, 7.038], [7.655, 2.117, 3.832], [7.814, 7.499, 0.267], [7.649, 0.361, 7.26]]}}, "run_times": ["r²SCAN response to a field in our DFT code, 4 runs (100 atoms): 28 to 30 s each on one H100."]}